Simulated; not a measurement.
{"material": "amorphous Si₄₉Al₂₈Ta₁₃Sc₁₀ oxynitride with 6% N", "family": "silicate, aluminate and oxynitride glasses", "design": {"Al": 28, "Mg": 0, "Sr": 0, "La": 0, "Y": 0, "Sc": 10, "Ta": 13, "Ti": 0, "nitrogen": 6}, "nominal_atomic_percent": {"Si": 17.37, "Al": 9.93, "Ta": 4.61, "Sc": 3.55, "O": 60.67, "N": 3.87}, "method": "A learned potential (a NEP fitted to r²SCAN) cooled 16 melts of about 400 atoms from 3715 K at 7 K/ps in LAMMPS. Anions were kept from pairing in the melts, and any percentage of N in the name is of the anions. The densities and neighbours are the potential's, at 300 K, over the 16 that stayed amorphous. The mean coordination counts the anions around a cation, which lie within 2.4 Å of Al, 2.75 Å of Sc, 2.1 Å of Si and 2.6 Å of Ta, or 0.1 Å more for nitrogen. The neighbours are counted in the same way. The rest are means over small cells, which the potential quenched faster. r²SCAN in the DFT code relaxed the atoms without spin, in a cell whose volume the potential had set, and HSE06 was run on the result. A gap lies between a cell's highest filled and lowest empty levels at Γ, so tail and defect states count. The formation energy is from the elements' crystals and O₂ and N₂ molecules, with no correction. The quench is many orders of magnitude faster than any real melt's, and the glass has no hydrogen or pores, so a deposited film may be denser or lighter. This composition may crystallise, unmix or lose nitrogen when it is really melted.", "check_against_measurements": {"summary": "This method's density was compared with 56 measurements on bulk silicate, aluminate and oxynitride glasses, of which 23 were new after the potential's last refit. It was 4% low on average and 11% low at worst, in the only glass with Ta, and a change between two glasses was off by 3.7% (root mean square). Only one glass had Ti, and every one with nitrogen also had Mg, Sr, Sc, Y or La. The number density is the same quantity over the known mean mass, so it has the same errors. No deposited film was compared, and nor was any gap, formation energy or coordination number.", "properties": {"density": {"bar": "met", "least_change_taken_as_resolved": "8%"}, "number density": {"bar": "met", "least_change_taken_as_resolved": "8%"}}}, "density_g_per_cm3": {"mean": 3.297, "standard_error": 0.014}, "atoms_per_nm3": {"mean": 71.588, "standard_error": 0.312}, "mean_coordination": {"mean": 4.379, "standard_error": 0.01}, "formation_energy_ev_per_atom": {"mean": -2.9, "standard_error": 0.009}, "r2scan_gap_ev": {"mean": 3.675, "standard_error": 0.092}, "hse06_gap_ev": {"mean": 4.763, "standard_error": 0.094}, "each_glass_density_g_per_cm3": [3.284, 3.277, 3.215, 3.225, 3.298, 3.248, 3.345, 3.302, 3.361, 3.26, 3.26, 3.44, 3.329, 3.305, 3.268, 3.342], "neighbours": {"Al": {"O": {"number": 3.97, "distance_angstrom": 1.799}, "N": {"number": 0.23, "distance_angstrom": 1.873}}, "Sc": {"O": {"number": 5.471, "distance_angstrom": 2.172}, "N": {"number": 0.216, "distance_angstrom": 2.248}}, "Si": {"O": {"number": 3.659, "distance_angstrom": 1.632}, "N": {"number": 0.347, "distance_angstrom": 1.718}}, "Ta": {"O": {"number": 4.6, "distance_angstrom": 1.98}, "N": {"number": 0.566, "distance_angstrom": 1.984}}}, "small_cells": {"asked": 6, "relaxed": 6, "with_hse06": 6, "whose_relaxation_ended_early": 0, "with_crystalline_order": 0}, "run_times": ["a learned potential's quench at 7 K/ps in LAMMPS, 4 melts to a run, 4 runs (400 to 401 atoms): 3,809 to 6,083 s each on 4 vCPUs (AMD EPYC).", "a learned potential's quench of 6 small cells in LAMMPS (82 atoms): 232 s on 4 vCPUs (AMD EPYC).", "r²SCAN relaxation, 6 runs (81 to 82 atoms): 24 to 128 s each on 16 vCPUs (AMD EPYC, Intel Xeon).", "r²SCAN single point, 6 runs (81 to 82 atoms): 7 to 21 s each on 16 vCPUs (AMD EPYC, Intel Xeon).", "HSE06 single point, 6 runs (81 to 82 atoms): 21 to 29 s each on 16 vCPUs (Intel Xeon)."]}